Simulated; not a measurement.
{"formula": "Na2CaHgSb2", "space_group": "Pmc2_1", "property": "refractive index and optical absorption", "method": {"name": "r²SCAN with spin–orbit coupling, by independent particles, with the shift that would give HSE06's gap without the coupling, and without excitons, local fields or phonons", "program": "dft", "known_error": "In our tests it missed 15 measured gaps of compounds of Tl, Pb or Bi by 0.4 eV on average, mostly too low, and eight refractive indices were 4% too high."}, "notes": ["Each transition is smeared by 0.1 eV, which limits how well an onset is placed.", "The remaining notes are on the crystal's structure and ground state.", "The ground state's two gaps alone don't show whether spin–orbit coupling has inverted the bands.", "With spin–orbit coupling a gap in r²SCAN+rVV10 is usually too narrow, unless the bands are inverted, so it needn't be nearer the real one than the gap without."], "caution": "Some of these results are doubtful; see the notes after them.", "structure": {"cell": {"a": 4.638, "b": 9.068, "c": 7.805}, "sites": [["Na", "2a", 0, 0.1727, 0], ["Na", "2b", 0.5, 0.076, 0.3187], ["Ca", "2a", 0, 0.4454, 0.378], ["Hg", "2b", 0.5, 0.3083, 0.7218], ["Sb", "2a", 0, 0.1544, 0.602], ["Sb", "2b", 0.5, 0.3802, 0.0962]], "relaxed_in": "r²SCAN+rVV10", "starting_structure": "a calculated one from the Alexandria database"}, "values": {"refractive_index_at_long_wavelengths": 3.73, "electronic_permittivity": 13.9, "refractive_index_at_589_nm": 4.07, "refractive_index_at_589_nm_by_polarisation": {"along a": 3.85, "along b": 4.12, "along c": 4.23}, "birefringence_at_long_wavelengths": 0.446, "birefringence_at_589_nm": 0.374, "abbe_number": null, "onset_of_direct_absorption_at_1_per_μm_eV": 0.36, "onset_above_band_gap_eV": 0.04, "onset_of_direct_absorption_at_10_per_μm_eV": 1.65, "direct_absorption_at_589_nm_per_μm": 33, "efficiency_of_an_ideal_solar_cell_0.5_μm_thick_by_direct_absorption_percent": 5.4}, "ground_state": {"method": "r²SCAN+rVV10", "program": "dft", "energy_above_hull_meV_per_atom": 0, "magnetic_order": "none"}, "notes_on_the_results": {"notes": ["Every transition is moved up by 0.15 eV, which without the coupling would make the least direct gap 0.46 eV, as in HSE06. The coupling narrows r²SCAN's least direct gap by 0.13 eV, to 0.18 eV, which the shift makes 0.33 eV. It narrows r²SCAN's band gap by 0.10 eV, and the same change turns the 0.42 eV in HSE06 into 0.32 eV.", "Some polarisation reaches 1 per μm at 0.33 eV, and at 0.82 eV all of them do, a spread of 0.49 eV. By axis, it is first reached at 0.33 eV along a, 0.82 eV along b and 0.35 eV along c. In between, the strongest absorption falls back to 1.6 per μm, at 0.50 eV.", "Up to 7 eV, the mean ε₂, smoothed by 0.1 eV, has a peak of 15 at 3.5 eV.", "Light of 589 nm lies above the direct gap, so the index there is the real part of a complex one, which we haven't tested and which can change fast with the wavelength. The mean index doesn't rise from 656 nm to 486, where it is 4.35 and 3.64, so it has no Abbe number.", "Sunlight (AM1.5G) offers 68.7 mA/cm² above the band gap of 0.32 eV, of which a film 500 nm thick on a mirror, with no reflection at its front, absorbs 64.4. With only the radiative loss of a perfect absorber with that gap, a film's efficiency would be 5.4%.", "Without the coupling, by the same functional and shift, absorption would reach 1 per μm at 0.59 eV, which is 0.17 eV above its band gap of 0.42 eV; the spread between polarisations would be 0.45 eV; at 589 nm the absorption would be 36 per μm and the index 4.30; a film's efficiency would be 9.9%.", "The coupling could be strong enough here to have inverted the bands, which this crystal's symmetry wouldn't show. If it has, this isn't an ordinary insulator's spectrum.", "The onsets share the error of HSE06's gap. In our tests on 27 semiconductors to which it gave under 1 eV, HSE06 missed the measured gap by 0.2 eV on average.", "The remaining notes are on the crystal's structure and ground state.", "In r²SCAN+rVV10, a gap as narrow as this crystal's is often half the real one, or less."]}, "run_times": {"this_property": ["r²SCAN single point, 2 runs (12 atoms): 18 s (45 k-points) and 36 s (112 k-points) on 4 vCPUs (Intel Xeon).", "r²SCAN single point with band energies (12 atoms, 72 k-points, bands at 102 k-points): 11 s on 16 vCPUs (AMD EPYC).", "r²SCAN single point with band energies (12 atoms, 72 k-points, bands at 8 k-points): 33 s on 4 vCPUs (Intel Xeon).", "HSE06 single point with band energies, 2 runs (12 atoms, 54 k-points): 21 s (bands at 5 k-points) and 43 s (bands at 6 k-points) on 16 vCPUs.", "r²SCAN+SOC single point with band energies (12 atoms, 54 k-points, with a search for the band edges over many further k-points): 79 s on 16 vCPUs (Intel Xeon).", "r²SCAN+SOC ground state and band symmetries (12 atoms, 96 k-points): 72 s on 16 vCPUs (AMD EPYC).", "r²SCAN+SOC single point with independent-particle optics (12 atoms, 250 k-points, 2,000-point k-mesh for the optics, 294 bands): 27 min on 16 vCPUs (Intel Xeon).", "r²SCAN single point with independent-particle optics (12 atoms, 250 k-points, 2,000-point k-mesh for the optics, 147 bands): 3.1 min on 16 vCPUs (Intel Xeon).", "r²SCAN single point with independent-particle optics (12 atoms, 108 k-points, 147 bands, k·p interpolation between the k-points): 3.0 min on 4 vCPUs (Intel Xeon).", "Together these used 9.3 vCPU-hours."]}}